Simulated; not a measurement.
{"formula": "InPSe2S2", "space_group": "C2", "property": "spin–orbit splittings at the band edges", "method": {"name": "r²SCAN with spin–orbit coupling", "program": "dft", "known_error": "In our tests on 11 semiconductors with no atom heavier than tellurium, r²SCAN's split-off energies were typically 5% under the measured ones (in Carrier and Wei, arXiv:cond-mat/0403409), while its gaps are usually too narrow, and its spin splittings have had only one test against measurement (Sakano et al., arXiv:1205.3005)."}, "notes": ["The bands, and so the gap, were made self-consistent with spin–orbit coupling, with no atom moved.", "Coordinates of k are in the reciprocal axes of the conventional cell.", "The remaining notes are on the crystal's structure and ground state.", "The gap in r²SCAN+rVV10 is typically 20 to 30% too narrow, by our tests."], "structure": {"cell": {"a": 8.134, "b": 9.265, "c": 5.73, "beta": 133.88}, "sites": [["In", "2a", 0, 0, 0], ["P", "2b", 0, 0.2454, 0.5], ["Se", "4c", 0.1996, 0.3735, 0.4427], ["S", "4c", 0.2303, 0.1308, 0.9217]], "relaxed_in": "r²SCAN+rVV10", "starting_structure": "a calculated one from the Open Quantum Materials Database"}, "values": {"r²SCAN_gap_without_the_coupling_eV": 2.13, "r²SCAN_gap_with_the_coupling_eV": 2.12, "valence_top_at": "zone-boundary point k = (0, 0, 0.5)", "conduction_bottom_at": "near k = (0.01, 1, 0.02)", "valence_spin_splitting_meV": 0, "valence_spin_splitting_coefficient_α_eV_Å": 0.11, "conduction_spin_splitting_meV": 7, "conduction_spin_splitting_coefficient_α_eV_Å": 0.12}, "ground_state": {"method": "r²SCAN+rVV10", "program": "dft", "energy_above_hull_meV_per_atom": 26, "magnetic_order": "none"}, "notes_on_the_results": {"notes": ["Without the coupling, neither edge is a threefold level that lies clear of the other bands, so no split-off energy is given.", "Spins at the valence edge: the band's two branches lie within 1 meV of each other. Near the zone-boundary point k = (0, 0, 0.5) they part by 2αk, with a linear coefficient α of 0.11 eV Å roughly along [1 0 2], 0.08 along [0 1 0], and next to nothing at right angles to both. The spins mix Rashba's pattern with a radial one. Their component along any one axis makes up at most 63% of their squared length, with each direction of k weighted by its splitting squared. Rashba's pattern makes up 40% of the spins' squared length, with the same weights.", "Spins at the conduction edge: the band's two branches lie 7.0 meV apart. The edge lies 0.029 Å⁻¹ from the zone-boundary point k = (0, 1, 0), where time reversal makes them meet, and under 1 meV lower than the band there. Near that point they part by 2αk, with a linear coefficient α of 0.12 eV Å roughly along [1 0 2] and next to nothing across it. The spins keep mostly to one axis, roughly along [2 0 3]. Their component along it makes up 95% of their squared length, with each direction of k weighted by its splitting squared. Rashba's pattern makes up 1% of the spins' squared length, with the same weights."]}, "run_times": {"this_property": ["r²SCAN single point, 2 runs (6 atoms): 5 s (60 k-points) and 17 s (245 k-points) on 4 vCPUs (AMD EPYC).", "r²SCAN single point with band energies, 3 runs (6 atoms, 60 k-points): from 7 s (bands at 9 k-points) to 24 s (bands at 136 k-points) on 4 vCPUs (AMD EPYC), summing to 39 s.", "r²SCAN+SOC single point with band energies (6 atoms, 60 k-points, with a search for the band edges over many further k-points): 20 s on 16 vCPUs (AMD EPYC).", "Together these used 9.4 vCPU-minutes."]}}